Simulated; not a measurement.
{"series": "on several surfaces: first InMe₃ binds at X–H and loses Me as CH₄; and in this step NH₃ replaces the grafted group's Me with NH₂, releasing CH₄", "what_changes": "the surface", "about": "These values are gathered from the members' own records, and the series may have further members that aren't given here. A pair of members is compared in the methods that have both. The methods disagree on it if two put it in opposite orders, each by more than any stated margin, and it's otherwise too close to tell if one is within that margin. Signs are counted likewise. A percentage is null where the mean size is within the margin. Agreement between methods doesn't show that they're right.", "quantities": [{"quantity": "the barrier from the lowest earlier minimum on the surface to the saddle, in eV", "methods_and_checks": [{"for": ["α-cristobalite SiO₂(101) with 4.9 single silanols per nm²"], "about": "Plane-wave PAW DFT on slabs in the DFT code, with no zero-point terms. A learned potential proposed the structures, r²SCAN+rVV10 converged them, and any other method is a single point on those. This sort of step missed our check against measurements. Against 4 measured apparent activation energies, of silanes with silica's OH and of water with Al–CH₃, with zero-point terms added, r²SCAN+rVV10 was off by 0.27 eV on average (31% of their mean size), and too low in 2. On the same structures the error was 0.26 eV (30%) in HSE06-D3(BJ), 0.28 eV (33%) in rev-vdW-DF2, 0.48 eV (56%) in RPBE. Of 5 differences over 0.3 eV between those cases, r²SCAN+rVV10 had the right sign in 3, and was off by 0.45 eV (55%) on average. One reference was measured in supercritical CO₂, and one is our slope through two measured rates. No barrier of a metal precursor, or on a nitride, was checked. As a rough test of energies, one molecule's ligand exchanges in r²SCAN+rVV10 released this share of a whole cycle's measured heat, which includes the film's condensation: 72% for Al₂O₃. RPBE has no dispersion term, so can put a state that dispersion binds, as it does a large adsorbed molecule, far too high. The methods' agreement is therefore also counted without it. A value “on a cluster” is a hybrid's on the slab, corrected to the named method on a cluster that is cut from it, and so isn't independent of that hybrid's."}, {"for": ["β-Si₃N₄(0001) with 6.0 NH₂ and 6.0 NH per nm²"], "about": "Plane-wave PAW DFT on slabs in the DFT code, with no zero-point terms. A learned potential proposed the structures, r²SCAN+rVV10 converged them, and any other method is a single point on those. This sort of step missed our check against measurements. Against 4 measured apparent activation energies, of silanes with silica's OH and of water with Al–CH₃, with zero-point terms added, r²SCAN+rVV10 was off by 0.27 eV on average (31% of their mean size), and too low in 2. On the same structures the error was 0.26 eV (30%) in HSE06-D3(BJ), 0.28 eV (33%) in rev-vdW-DF2, 0.48 eV (56%) in RPBE. Of 5 differences over 0.3 eV between those cases, r²SCAN+rVV10 had the right sign in 3, and was off by 0.45 eV (55%) on average. One reference was measured in supercritical CO₂, and one is our slope through two measured rates. No barrier of a metal precursor, or on a nitride, was checked. As a rough test of energies, one molecule's ligand exchanges in r²SCAN+rVV10 released this share of a whole cycle's measured heat, which includes the film's condensation: 72% for Al₂O₃. RPBE has no dispersion term, so can put a state that dispersion binds, as it does a large adsorbed molecule, far too high. The methods' agreement is therefore also counted without it."}], "members": [{"member": "α-cristobalite SiO₂(101) with 4.9 single silanols per nm²", "r²SCAN+rVV10": 1.04, "CCSD(T) on a cluster": 1.33, "HSE06-D3(BJ)": 1.22, "rev-vdW-DF2": 1.11, "RPBE": 1.29, "ωB97M-V": 1.25}, {"member": "β-Si₃N₄(0001) with 6.0 NH₂ and 6.0 NH per nm²", "r²SCAN+rVV10": 1.29, "HSE06-D3(BJ)": 1.39, "rev-vdW-DF2": 1.31, "RPBE": 1.43, "ωB97M-V": 1.48}], "agreement": {"margin": 0.03, "all methods but CCSD(T) on a cluster and RPBE": {"on_each_member's_sign": {"agree": 2, "disagree": 0}, "on_each_pair's_order": {"agree": 1, "disagree": 0}}, "all methods": {"on_each_member's_sign": {"agree": 2, "disagree": 0}, "on_each_pair's_order": {"agree": 1, "disagree": 0}}, "HSE06-D3(BJ) against r²SCAN+rVV10": {"on_each_member's_sign": {"agree": 2, "disagree": 0}, "on_each_pair's_order": {"agree": 1, "disagree": 0}, "mean_difference": 0.14, "mean_absolute_difference_as_percent_of_the_mean_size": 12.0, "mean_absolute_difference_in_changes_between_members_as_percent_of_their_mean_size": 32.0}, "rev-vdW-DF2 against r²SCAN+rVV10": {"on_each_member's_sign": {"agree": 2, "disagree": 0}, "on_each_pair's_order": {"agree": 1, "disagree": 0}, "mean_difference": 0.045, "mean_absolute_difference_as_percent_of_the_mean_size": 3.9, "mean_absolute_difference_in_changes_between_members_as_percent_of_their_mean_size": 20.0}, "ωB97M-V against r²SCAN+rVV10": {"on_each_member's_sign": {"agree": 2, "disagree": 0}, "on_each_pair's_order": {"agree": 1, "disagree": 0}, "mean_difference": 0.2, "mean_absolute_difference_as_percent_of_the_mean_size": 17.2, "mean_absolute_difference_in_changes_between_members_as_percent_of_their_mean_size": 8.0}, "RPBE against r²SCAN+rVV10": {"on_each_member's_sign": {"agree": 2, "disagree": 0}, "on_each_pair's_order": {"agree": 1, "disagree": 0}, "mean_difference": 0.195, "mean_absolute_difference_as_percent_of_the_mean_size": 16.7, "mean_absolute_difference_in_changes_between_members_as_percent_of_their_mean_size": 44.0}}}, {"quantity": "the largest rise on the whole way from the reactants to the products, any desorption included, in eV", "methods_and_checks": [{"for": ["α-cristobalite SiO₂(101) with 4.9 single silanols per nm²"], "about": "Plane-wave PAW DFT on slabs in the DFT code, with no zero-point terms. A learned potential proposed the structures, r²SCAN+rVV10 converged them, and any other method is a single point on those. This sort of step missed our check against measurements. Against 4 measured apparent activation energies, of silanes with silica's OH and of water with Al–CH₃, with zero-point terms added, r²SCAN+rVV10 was off by 0.27 eV on average (31% of their mean size), and too low in 2. On the same structures the error was 0.26 eV (30%) in HSE06-D3(BJ), 0.28 eV (33%) in rev-vdW-DF2, 0.48 eV (56%) in RPBE. Of 5 differences over 0.3 eV between those cases, r²SCAN+rVV10 had the right sign in 3, and was off by 0.45 eV (55%) on average. One reference was measured in supercritical CO₂, and one is our slope through two measured rates. No barrier of a metal precursor, or on a nitride, was checked. As a rough test of energies, one molecule's ligand exchanges in r²SCAN+rVV10 released this share of a whole cycle's measured heat, which includes the film's condensation: 72% for Al₂O₃. RPBE has no dispersion term, so can put a state that dispersion binds, as it does a large adsorbed molecule, far too high. The methods' agreement is therefore also counted without it. A value “on a cluster” is a hybrid's on the slab, corrected to the named method on a cluster that is cut from it, and so isn't independent of that hybrid's."}, {"for": ["β-Si₃N₄(0001) with 6.0 NH₂ and 6.0 NH per nm²"], "about": "Plane-wave PAW DFT on slabs in the DFT code, with no zero-point terms. A learned potential proposed the structures, r²SCAN+rVV10 converged them, and any other method is a single point on those. This sort of step missed our check against measurements. Against 4 measured apparent activation energies, of silanes with silica's OH and of water with Al–CH₃, with zero-point terms added, r²SCAN+rVV10 was off by 0.27 eV on average (31% of their mean size), and too low in 2. On the same structures the error was 0.26 eV (30%) in HSE06-D3(BJ), 0.28 eV (33%) in rev-vdW-DF2, 0.48 eV (56%) in RPBE. Of 5 differences over 0.3 eV between those cases, r²SCAN+rVV10 had the right sign in 3, and was off by 0.45 eV (55%) on average. One reference was measured in supercritical CO₂, and one is our slope through two measured rates. No barrier of a metal precursor, or on a nitride, was checked. As a rough test of energies, one molecule's ligand exchanges in r²SCAN+rVV10 released this share of a whole cycle's measured heat, which includes the film's condensation: 72% for Al₂O₃. RPBE has no dispersion term, so can put a state that dispersion binds, as it does a large adsorbed molecule, far too high. The methods' agreement is therefore also counted without it."}], "members": [{"member": "α-cristobalite SiO₂(101) with 4.9 single silanols per nm²", "r²SCAN+rVV10": 1.04, "CCSD(T) on a cluster": 1.33, "HSE06-D3(BJ)": 1.22, "rev-vdW-DF2": 1.11, "RPBE": 1.29, "ωB97M-V": 1.25}, {"member": "β-Si₃N₄(0001) with 6.0 NH₂ and 6.0 NH per nm²", "r²SCAN+rVV10": 1.29, "HSE06-D3(BJ)": 1.39, "rev-vdW-DF2": 1.31, "RPBE": 1.43, "ωB97M-V": 1.48}], "agreement": {"margin": 0.03, "all methods but CCSD(T) on a cluster and RPBE": {"on_each_member's_sign": {"agree": 2, "disagree": 0}, "on_each_pair's_order": {"agree": 1, "disagree": 0}}, "all methods": {"on_each_member's_sign": {"agree": 2, "disagree": 0}, "on_each_pair's_order": {"agree": 1, "disagree": 0}}, "HSE06-D3(BJ) against r²SCAN+rVV10": {"on_each_member's_sign": {"agree": 2, "disagree": 0}, "on_each_pair's_order": {"agree": 1, "disagree": 0}, "mean_difference": 0.14, "mean_absolute_difference_as_percent_of_the_mean_size": 12.0, "mean_absolute_difference_in_changes_between_members_as_percent_of_their_mean_size": 32.0}, "rev-vdW-DF2 against r²SCAN+rVV10": {"on_each_member's_sign": {"agree": 2, "disagree": 0}, "on_each_pair's_order": {"agree": 1, "disagree": 0}, "mean_difference": 0.045, "mean_absolute_difference_as_percent_of_the_mean_size": 3.9, "mean_absolute_difference_in_changes_between_members_as_percent_of_their_mean_size": 20.0}, "ωB97M-V against r²SCAN+rVV10": {"on_each_member's_sign": {"agree": 2, "disagree": 0}, "on_each_pair's_order": {"agree": 1, "disagree": 0}, "mean_difference": 0.2, "mean_absolute_difference_as_percent_of_the_mean_size": 17.2, "mean_absolute_difference_in_changes_between_members_as_percent_of_their_mean_size": 8.0}, "RPBE against r²SCAN+rVV10": {"on_each_member's_sign": {"agree": 2, "disagree": 0}, "on_each_pair's_order": {"agree": 1, "disagree": 0}, "mean_difference": 0.195, "mean_absolute_difference_as_percent_of_the_mean_size": 16.7, "mean_absolute_difference_in_changes_between_members_as_percent_of_their_mean_size": 44.0}}}, {"quantity": "the saddle's energy from the gas, in eV", "methods_and_checks": [{"for": ["α-cristobalite SiO₂(101) with 4.9 single silanols per nm²"], "about": "Plane-wave PAW DFT on slabs in the DFT code, with no zero-point terms. A learned potential proposed the structures, r²SCAN+rVV10 converged them, and any other method is a single point on those. This sort of step missed our check against measurements. Against 4 measured apparent activation energies, of silanes with silica's OH and of water with Al–CH₃, with zero-point terms added, r²SCAN+rVV10 was off by 0.27 eV on average (31% of their mean size), and too low in 2. On the same structures the error was 0.26 eV (30%) in HSE06-D3(BJ), 0.28 eV (33%) in rev-vdW-DF2, 0.48 eV (56%) in RPBE. Of 5 differences over 0.3 eV between those cases, r²SCAN+rVV10 had the right sign in 3, and was off by 0.45 eV (55%) on average. One reference was measured in supercritical CO₂, and one is our slope through two measured rates. No barrier of a metal precursor, or on a nitride, was checked. As a rough test of energies, one molecule's ligand exchanges in r²SCAN+rVV10 released this share of a whole cycle's measured heat, which includes the film's condensation: 72% for Al₂O₃. RPBE has no dispersion term, so can put a state that dispersion binds, as it does a large adsorbed molecule, far too high. The methods' agreement is therefore also counted without it. A value “on a cluster” is a hybrid's on the slab, corrected to the named method on a cluster that is cut from it, and so isn't independent of that hybrid's."}, {"for": ["β-Si₃N₄(0001) with 6.0 NH₂ and 6.0 NH per nm²"], "about": "Plane-wave PAW DFT on slabs in the DFT code, with no zero-point terms. A learned potential proposed the structures, r²SCAN+rVV10 converged them, and any other method is a single point on those. This sort of step missed our check against measurements. Against 4 measured apparent activation energies, of silanes with silica's OH and of water with Al–CH₃, with zero-point terms added, r²SCAN+rVV10 was off by 0.27 eV on average (31% of their mean size), and too low in 2. On the same structures the error was 0.26 eV (30%) in HSE06-D3(BJ), 0.28 eV (33%) in rev-vdW-DF2, 0.48 eV (56%) in RPBE. Of 5 differences over 0.3 eV between those cases, r²SCAN+rVV10 had the right sign in 3, and was off by 0.45 eV (55%) on average. One reference was measured in supercritical CO₂, and one is our slope through two measured rates. No barrier of a metal precursor, or on a nitride, was checked. As a rough test of energies, one molecule's ligand exchanges in r²SCAN+rVV10 released this share of a whole cycle's measured heat, which includes the film's condensation: 72% for Al₂O₃. RPBE has no dispersion term, so can put a state that dispersion binds, as it does a large adsorbed molecule, far too high. The methods' agreement is therefore also counted without it."}], "members": [{"member": "α-cristobalite SiO₂(101) with 4.9 single silanols per nm²", "r²SCAN+rVV10": 0.2, "CCSD(T) on a cluster": 0.48, "HSE06-D3(BJ)": 0.34, "rev-vdW-DF2": 0.33, "RPBE": 0.71, "ωB97M-V": 0.43}, {"member": "β-Si₃N₄(0001) with 6.0 NH₂ and 6.0 NH per nm²", "r²SCAN+rVV10": 0.89, "HSE06-D3(BJ)": 0.99, "rev-vdW-DF2": 0.93, "RPBE": 1.35, "ωB97M-V": 1.1}], "agreement": {"margin": 0.03, "all methods but CCSD(T) on a cluster and RPBE": {"on_each_member's_sign": {"agree": 2, "disagree": 0}, "on_each_pair's_order": {"agree": 1, "disagree": 0}}, "all methods": {"on_each_member's_sign": {"agree": 2, "disagree": 0}, "on_each_pair's_order": {"agree": 1, "disagree": 0}}, "HSE06-D3(BJ) against r²SCAN+rVV10": {"on_each_member's_sign": {"agree": 2, "disagree": 0}, "on_each_pair's_order": {"agree": 1, "disagree": 0}, "mean_difference": 0.12, "mean_absolute_difference_as_percent_of_the_mean_size": 22.0, "mean_absolute_difference_in_changes_between_members_as_percent_of_their_mean_size": 5.8}, "rev-vdW-DF2 against r²SCAN+rVV10": {"on_each_member's_sign": {"agree": 2, "disagree": 0}, "on_each_pair's_order": {"agree": 1, "disagree": 0}, "mean_difference": 0.085, "mean_absolute_difference_as_percent_of_the_mean_size": 15.6, "mean_absolute_difference_in_changes_between_members_as_percent_of_their_mean_size": 13.0}, "ωB97M-V against r²SCAN+rVV10": {"on_each_member's_sign": {"agree": 2, "disagree": 0}, "on_each_pair's_order": {"agree": 1, "disagree": 0}, "mean_difference": 0.22, "mean_absolute_difference_as_percent_of_the_mean_size": 40.4, "mean_absolute_difference_in_changes_between_members_as_percent_of_their_mean_size": 2.9}, "RPBE against r²SCAN+rVV10": {"on_each_member's_sign": {"agree": 2, "disagree": 0}, "on_each_pair's_order": {"agree": 1, "disagree": 0}, "mean_difference": 0.485, "mean_absolute_difference_as_percent_of_the_mean_size": 89.0, "mean_absolute_difference_in_changes_between_members_as_percent_of_their_mean_size": 7.2}}}, {"quantity": "the adsorption energy, in eV", "methods_and_checks": [{"for": ["α-cristobalite SiO₂(101) with 4.9 single silanols per nm²"], "about": "Plane-wave PAW DFT on slabs in the DFT code, with no zero-point terms. A learned potential proposed the structures, r²SCAN+rVV10 converged them, and any other method is a single point on those. This sort of step missed our check against measurements. Against 4 measured apparent activation energies, of silanes with silica's OH and of water with Al–CH₃, with zero-point terms added, r²SCAN+rVV10 was off by 0.27 eV on average (31% of their mean size), and too low in 2. On the same structures the error was 0.26 eV (30%) in HSE06-D3(BJ), 0.28 eV (33%) in rev-vdW-DF2, 0.48 eV (56%) in RPBE. Of 5 differences over 0.3 eV between those cases, r²SCAN+rVV10 had the right sign in 3, and was off by 0.45 eV (55%) on average. One reference was measured in supercritical CO₂, and one is our slope through two measured rates. No barrier of a metal precursor, or on a nitride, was checked. As a rough test of energies, one molecule's ligand exchanges in r²SCAN+rVV10 released this share of a whole cycle's measured heat, which includes the film's condensation: 72% for Al₂O₃. RPBE has no dispersion term, so can put a state that dispersion binds, as it does a large adsorbed molecule, far too high. The methods' agreement is therefore also counted without it. A value “on a cluster” is a hybrid's on the slab, corrected to the named method on a cluster that is cut from it, and so isn't independent of that hybrid's."}, {"for": ["β-Si₃N₄(0001) with 6.0 NH₂ and 6.0 NH per nm²"], "about": "Plane-wave PAW DFT on slabs in the DFT code, with no zero-point terms. A learned potential proposed the structures, r²SCAN+rVV10 converged them, and any other method is a single point on those. This sort of step missed our check against measurements. Against 4 measured apparent activation energies, of silanes with silica's OH and of water with Al–CH₃, with zero-point terms added, r²SCAN+rVV10 was off by 0.27 eV on average (31% of their mean size), and too low in 2. On the same structures the error was 0.26 eV (30%) in HSE06-D3(BJ), 0.28 eV (33%) in rev-vdW-DF2, 0.48 eV (56%) in RPBE. Of 5 differences over 0.3 eV between those cases, r²SCAN+rVV10 had the right sign in 3, and was off by 0.45 eV (55%) on average. One reference was measured in supercritical CO₂, and one is our slope through two measured rates. No barrier of a metal precursor, or on a nitride, was checked. As a rough test of energies, one molecule's ligand exchanges in r²SCAN+rVV10 released this share of a whole cycle's measured heat, which includes the film's condensation: 72% for Al₂O₃. RPBE has no dispersion term, so can put a state that dispersion binds, as it does a large adsorbed molecule, far too high. The methods' agreement is therefore also counted without it."}], "members": [{"member": "α-cristobalite SiO₂(101) with 4.9 single silanols per nm²", "note": "In its adsorbed state a bond of the surface's own has already changed.", "r²SCAN+rVV10": -0.84, "CCSD(T) on a cluster": -0.84, "HSE06-D3(BJ)": -0.88, "rev-vdW-DF2": -0.78, "RPBE": -0.58, "ωB97M-V": -0.82}, {"member": "β-Si₃N₄(0001) with 6.0 NH₂ and 6.0 NH per nm²", "r²SCAN+rVV10": -0.4, "HSE06-D3(BJ)": -0.4, "rev-vdW-DF2": -0.37, "RPBE": -0.08, "ωB97M-V": -0.38}], "agreement": {"margin": 0.03, "all methods but CCSD(T) on a cluster and RPBE": {"on_each_member's_sign": {"agree": 2, "disagree": 0}, "on_each_pair's_order": {"agree": 1, "disagree": 0}}, "all methods": {"on_each_member's_sign": {"agree": 2, "disagree": 0}, "on_each_pair's_order": {"agree": 1, "disagree": 0}}, "HSE06-D3(BJ) against r²SCAN+rVV10": {"on_each_member's_sign": {"agree": 2, "disagree": 0}, "on_each_pair's_order": {"agree": 1, "disagree": 0}, "mean_difference": -0.02, "mean_absolute_difference_as_percent_of_the_mean_size": 3.2, "mean_absolute_difference_in_changes_between_members_as_percent_of_their_mean_size": 9.1}, "rev-vdW-DF2 against r²SCAN+rVV10": {"on_each_member's_sign": {"agree": 2, "disagree": 0}, "on_each_pair's_order": {"agree": 1, "disagree": 0}, "mean_difference": 0.045, "mean_absolute_difference_as_percent_of_the_mean_size": 7.3, "mean_absolute_difference_in_changes_between_members_as_percent_of_their_mean_size": 6.8}, "ωB97M-V against r²SCAN+rVV10": {"on_each_member's_sign": {"agree": 2, "disagree": 0}, "on_each_pair's_order": {"agree": 1, "disagree": 0}, "mean_difference": 0.02, "mean_absolute_difference_as_percent_of_the_mean_size": 3.2, "mean_absolute_difference_in_changes_between_members_as_percent_of_their_mean_size": 0.0}, "RPBE against r²SCAN+rVV10": {"on_each_member's_sign": {"agree": 2, "disagree": 0}, "on_each_pair's_order": {"agree": 1, "disagree": 0}, "mean_difference": 0.29, "mean_absolute_difference_as_percent_of_the_mean_size": 46.8, "mean_absolute_difference_in_changes_between_members_as_percent_of_their_mean_size": 13.6}}}, {"quantity": "the reaction energy, in eV", "methods_and_checks": [{"for": ["α-cristobalite SiO₂(101) with 4.9 single silanols per nm²"], "about": "Plane-wave PAW DFT on slabs in the DFT code, with no zero-point terms. A learned potential proposed the structures, r²SCAN+rVV10 converged them, and any other method is a single point on those. This sort of step missed our check against measurements. Against 4 measured apparent activation energies, of silanes with silica's OH and of water with Al–CH₃, with zero-point terms added, r²SCAN+rVV10 was off by 0.27 eV on average (31% of their mean size), and too low in 2. On the same structures the error was 0.26 eV (30%) in HSE06-D3(BJ), 0.28 eV (33%) in rev-vdW-DF2, 0.48 eV (56%) in RPBE. Of 5 differences over 0.3 eV between those cases, r²SCAN+rVV10 had the right sign in 3, and was off by 0.45 eV (55%) on average. One reference was measured in supercritical CO₂, and one is our slope through two measured rates. No barrier of a metal precursor, or on a nitride, was checked. As a rough test of energies, one molecule's ligand exchanges in r²SCAN+rVV10 released this share of a whole cycle's measured heat, which includes the film's condensation: 72% for Al₂O₃. RPBE has no dispersion term, so can put a state that dispersion binds, as it does a large adsorbed molecule, far too high. The methods' agreement is therefore also counted without it. A value “on a cluster” is a hybrid's on the slab, corrected to the named method on a cluster that is cut from it, and so isn't independent of that hybrid's."}, {"for": ["β-Si₃N₄(0001) with 6.0 NH₂ and 6.0 NH per nm²"], "about": "Plane-wave PAW DFT on slabs in the DFT code, with no zero-point terms. A learned potential proposed the structures, r²SCAN+rVV10 converged them, and any other method is a single point on those. This sort of step missed our check against measurements. Against 4 measured apparent activation energies, of silanes with silica's OH and of water with Al–CH₃, with zero-point terms added, r²SCAN+rVV10 was off by 0.27 eV on average (31% of their mean size), and too low in 2. On the same structures the error was 0.26 eV (30%) in HSE06-D3(BJ), 0.28 eV (33%) in rev-vdW-DF2, 0.48 eV (56%) in RPBE. Of 5 differences over 0.3 eV between those cases, r²SCAN+rVV10 had the right sign in 3, and was off by 0.45 eV (55%) on average. One reference was measured in supercritical CO₂, and one is our slope through two measured rates. No barrier of a metal precursor, or on a nitride, was checked. As a rough test of energies, one molecule's ligand exchanges in r²SCAN+rVV10 released this share of a whole cycle's measured heat, which includes the film's condensation: 72% for Al₂O₃. RPBE has no dispersion term, so can put a state that dispersion binds, as it does a large adsorbed molecule, far too high. The methods' agreement is therefore also counted without it."}], "members": [{"member": "α-cristobalite SiO₂(101) with 4.9 single silanols per nm²", "r²SCAN+rVV10": -0.71, "HSE06-D3(BJ)": -0.64, "rev-vdW-DF2": -0.65, "RPBE": -0.64, "ωB97M-V": -0.58}, {"member": "β-Si₃N₄(0001) with 6.0 NH₂ and 6.0 NH per nm²", "r²SCAN+rVV10": -0.7, "HSE06-D3(BJ)": -0.63, "rev-vdW-DF2": -0.64, "RPBE": -0.66, "ωB97M-V": -0.62}], "agreement": {"margin": 0.03, "all methods but RPBE": {"on_each_member's_sign": {"agree": 2, "disagree": 0}, "on_each_pair's_order": {"agree": 0, "disagree": 0, "too_close_to_tell": 1}}, "all methods": {"on_each_member's_sign": {"agree": 2, "disagree": 0}, "on_each_pair's_order": {"agree": 0, "disagree": 0, "too_close_to_tell": 1}}, "HSE06-D3(BJ) against r²SCAN+rVV10": {"on_each_member's_sign": {"agree": 2, "disagree": 0}, "on_each_pair's_order": {"agree": 0, "disagree": 0, "too_close_to_tell": 1}, "mean_difference": 0.07, "mean_absolute_difference_as_percent_of_the_mean_size": 9.9, "mean_absolute_difference_in_changes_between_members_as_percent_of_their_mean_size": null}, "rev-vdW-DF2 against r²SCAN+rVV10": {"on_each_member's_sign": {"agree": 2, "disagree": 0}, "on_each_pair's_order": {"agree": 0, "disagree": 0, "too_close_to_tell": 1}, "mean_difference": 0.06, "mean_absolute_difference_as_percent_of_the_mean_size": 8.5, "mean_absolute_difference_in_changes_between_members_as_percent_of_their_mean_size": null}, "ωB97M-V against r²SCAN+rVV10": {"on_each_member's_sign": {"agree": 2, "disagree": 0}, "on_each_pair's_order": {"agree": 0, "disagree": 0, "too_close_to_tell": 1}, "mean_difference": 0.105, "mean_absolute_difference_as_percent_of_the_mean_size": 14.9, "mean_absolute_difference_in_changes_between_members_as_percent_of_their_mean_size": null}, "RPBE against r²SCAN+rVV10": {"on_each_member's_sign": {"agree": 2, "disagree": 0}, "on_each_pair's_order": {"agree": 0, "disagree": 0, "too_close_to_tell": 1}, "mean_difference": 0.055, "mean_absolute_difference_as_percent_of_the_mean_size": 7.8, "mean_absolute_difference_in_changes_between_members_as_percent_of_their_mean_size": null}}}]}